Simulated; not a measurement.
{"formula": "ZnSiN2", "space_group": "Pna2_1", "property": "orbital make-up of the electronic states", "method": {"name": "r²SCAN, with Löwdin's projections of the states", "program": "our DFT code", "known_error": "In our tests on 61 crystals, our DFT code and VASP agreed within 0.05 eV on a centre and 1 point on a share nine times in ten, but another choice of orbitals often changes a share by 10 to 60% of itself, and typically moves a centre by 0.1 eV, or by 0.3 for an early metal's d and 0.7 for a metal's p."}, "notes": ["Our DFT code projects the states on free atoms' orbitals, made orthogonal by Löwdin's method, and our own script averages over energy, so counts and shares are approximate.", "A shell's centre is the mean energy of the middle 80% of its filled states, over all its element's atoms, and its marks are the means around their 10% and 90% points. Its count includes its share of the bonds, so a formally empty shell has one too.", "What a shell has below the lowest energy that is counted, as in the 2s bands of N, O and F, is left out, so its count can be short.", "In our tests against measurement (in arXiv:1505.05245 and arXiv:2007.11150), r²SCAN put the d states of Zn and Cd 1.6 to 3.2 eV too high.", "Energies are from the valence-band top, and states are counted down to −12 eV, or −17 for Zn 3d. A shell may have gaps between its marks, so its centre is a mean and needn't be a level. Weight in a distant band can pull a mark far out, and the centre too.", "The shares of the highest filled and the lowest empty state are means over any states that are degenerate with them. Those within 0.3 eV can differ, since a flatter band nearby can outweigh that state.", "The remaining notes are on the crystal's structure and ground state.", "The gap in r²SCAN is typically 20 to 30% too narrow, by our tests."], "caution": "Some of these results are doubtful; see the notes after them.", "structure": {"cell": {"a": 5.235, "b": 6.254, "c": 5.022}, "sites": [["Zn", "4a", 0.0837, 0.1245, 0], ["Si", "4a", 0.0727, 0.6251, 0.0009], ["N", "4a", 0.0555, 0.5988, 0.3468], ["N", "4a", 0.1077, 0.1519, 0.4055]], "relaxed_in": "r²SCAN", "starting_structure": "a calculated one from the Materials Project"}, "values": {"filled_shells": {"Zn 3d": {"electrons_per_atom": 10.0, "centre_eV": -5.06, "lower_mark_eV": -6.0, "upper_mark_eV": -3.2}, "Si 3p": {"electrons_per_atom": 1.1, "centre_eV": -4.78, "lower_mark_eV": -7.1, "upper_mark_eV": -1.9}, "N 2p": {"electrons_per_atom": 4.7, "centre_eV": -3.16, "lower_mark_eV": -6.8, "upper_mark_eV": -0.5}}, "shares_within_0.3_eV_of_the_valence_band_top_percent": {"N 2p": 84, "Zn 3d": 10, "Si 3p": 1, "the rest": 5}, "shares_within_0.3_eV_of_the_conduction_band_bottom_percent": {"N 2p": 7, "Si 3p": 1, "the rest": 92}, "shares_of_the_highest_filled_state_percent": {"N 2p": 86, "Zn 3d": 9, "Si 3p": 1, "the rest": 4}, "shares_of_the_lowest_empty_state_percent": {"N 2p": 4, "the rest": 96}}, "ground_state": {"method": "r²SCAN", "program": "our DFT code", "energy_above_hull_meV_per_atom": 0, "magnetic_order": "none"}, "notes_on_the_results": {"notes": ["The rest of the states lies in shells that aren't named, such as most elements' outer s, or in no orbital, as between the atoms. At the conduction-band bottom it is so large that the named shells are a poor description. Most metals' empty p shells aren't projected on, so their neighbours' counts and shares take in part of that weight."]}, "run_times": {"this_property": ["Our DFT code, r²SCAN single point with density of states (16 atoms, 100 k-points, 1,089-point k-mesh for the density of states): 16 s on 16 vCPUs (AMD EPYC)."]}}